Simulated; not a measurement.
{"property": "hyperfine couplings of a paramagnetic defect, as ESR and ENDOR would see them", "host": "zinc-blende GaP", "formula": "GaP", "defect": "O on a site of P next to an interstitial H", "symbol": "O_P–H_i", "charge": 1, "spin_S": "1/2", "method": "Every coupling is calculated by DFT, and not measured, in the plane-wave PAW program VASP 6.6.1 (a patched build), with the tensors as in Szász, Hornos, Marsman and Gali (Phys. Rev. B 88, 075202). Each is under its method's name: the screened hybrid HSE06; DD-PBE0, an unscreened hybrid with a share of 1/ε∞ = 0.107 of exact exchange (with ε∞ from r²SCAN in our DFT code); the meta-GGA r²SCAN; or the GGA PBEsol. With less exact exchange a trapped carrier tends to spread further. The cell has 216 sites, on r²SCAN's lattice from our DFT code, with one mean-value k-point, a cutoff of 400 eV and the PAW files Ga_GW, H, O and P_GW. The starting structure and the spin came from an earlier search over sites, shapes and spins, in r²SCAN and HSE06 in our DFT code. HSE06 relaxed it at that spin, aiming at forces under 0.05 eV/Å. Each method was then made self-consistent at that one structure and spin, from HSE06's orbitals. To show the one k-point's error, which is probably smaller in the hybrids, PBEsol was also run on a 2×2×2 Monkhorst–Pack mesh. The contact term includes VASP's perturbative term for the core's polarisation at O, which VASP finds with a GGA's potential in every method. It leaves out the frozen core's polarisation at Ga and P. No quadrupole coupling is given for Ga, as the field gradient there depends too much on the PAW file or on spin–orbit coupling. The calculation is scalar-relativistic, with no spin–orbit coupling, and so has no g shift and no orbital term. It has no vibrations either. Nuclear spins, moments and abundances are from EasySpin's table, after Stone (IAEA INDC(NDS)-0658 and 0650).", "lab_check": "For nuclei other than transition-metal guests' own, the method passed its check against 73 measured couplings of 45 centres: HSE06's median error in a coupling's size was 7%, with 65 within 30%. DD-PBE0's was 7%, r²SCAN's 10% and PBEsol's 19%. HSE06's median error in 16 measured quadrupole couplings' sizes was 8%, and 58 of 71 centres had the point group of their source's model. Signs weren't checked, and many of the measured values were read from abstracts or from others' tables. Another 8 measured centres have no finished calculation.", "known_error": "In tests in HSE06 on a few centres, the largest coupling of the atom with the most spin changed by up to 7% in a cell twice as large (5 centres, in SiC, AlN, Si₃N₄ and HfO₂), by up to 3% with a higher cutoff and finer grids (9 centres), and by under 1% when relaxed further (10). In the first two of those tests, weaker couplings changed by up to 11% and 6%. All of those were at the Γ point. For five more centres in smaller cells of InGaZnO₄, In₂O₃ and ZnO, three of them at a mean-value point, the higher cutoff and finer grids changed none by over 4%. In narrower gaps the spin reaches further, and the errors are larger: for Se⁺ in Si, in PBEsol, 512 sites on a mesh changed the nearest Si's coupling by about 20%, and a weaker one by over a factor of two. Each PAW file was tested on a few small radicals or free ions, against all-electron X2C in PySCF in the same functional, with the coupling's operator by our own code. Each isotope below has VASP's error in a for the worst test with s-like spin, and for the worst with pure p or d spin, whose a comes from polarisation alone, where there was such a test. Those errors are percentages of the all-electron HSE06 value, and a positive one lies on the side away from zero. With p or d spin, much of r²SCAN's and PBEsol's difference from HSE06 in a is this error in the core's treatment, so b and the atoms' spins compare the functionals more fairly. The field gradients weren't tested in that way. Quadrupole couplings of B, Zn, Ga, Ge and In may be somewhat off. Searching 61 defects again, with three times the random moves, found a lower state at 7 of their 183 stable charges (4%).", "definitions": "Couplings are for H = S·A·I, with the state's whole spin S, and include the sign of the isotope's magnetic moment. The isotropic part a is the contact term. The axial part b is half of the dipolar principal value of largest size, so an axial tensor has a + 2b along its axis and a − b across it. At g = 2, 28.0 MHz splits a line by 1 mT. Vzz is the electric field gradient's principal value of largest size, and η is |Vxx − Vyy|/|Vzz|. In the methods other than HSE06, b and Vzz are from the principal values whose axes lie nearest to HSE06's. An atom's spin is the net spin, in electrons, of all the space that is nearer to it than to any other atom, so a vacancy's is shared among its neighbours. The parts by angular momentum are those within its PAW sphere, which misses much of a diffuse orbital and can take in some of a neighbour's. Places are in Å from the defect's middle. They and the axes are in the Cartesian frame of the primitive cell below. A small v is a vacancy.", "notes": ["In the search this charge was never the lowest, at any Fermi level in the gap, so it would be seen only out of equilibrium, as after light or irradiation."], "structure_in_HSE06": {"in_words": "One O lies 0.69 Å from a 4-fold site of P, with 1 H at 0.99 Å and 2 Ga at 2.03 to 2.04 Å. One H lies between the sites, with 1 O at 0.99 Å and 3 Ga at 2.19 to 2.48 Å. Those two atoms are 0.99 Å apart.", "atoms_as_element_x_y_z_spin": ["O -0.23 -0.23 0.38 0.07", "H 0.23 0.23 -0.38 0.25", "Ga 1.23 -1.38 1.22 0.01", "Ga -1.38 1.23 1.21 0.01", "Ga 1.42 1.43 -1.77 0.29", "Ga -1.60 -1.60 -1.79 0.03"]}, "spin_on_all_atoms_by_element": {"HSE06": {"Ga": 0.44, "H": 0.25, "O": 0.07, "P": 0.24}, "DD-PBE0": {"Ga": 0.44, "H": 0.23, "O": 0.07, "P": 0.26}, "r²SCAN": {"Ga": 0.43, "H": 0.24, "O": 0.08, "P": 0.25}, "PBEsol": {"Ga": 0.44, "H": 0.22, "O": 0.06, "P": 0.28}, "PBEsol on the mesh": {"Ga": 0.44, "H": 0.22, "O": 0.06, "P": 0.28}}, "isotopes": {"¹⁷O": {"I": "5/2", "γ/2π_MHz/T": -5.774, "Q_barn": -0.0256, "natural_abundance_percent": 0.038, "tests_on_radicals": {"with s-like spin": {"all_electron_a_in_HSE06_MHz": -275, "VASP's_error_percent": {"HSE06": 3, "r²SCAN": 15, "PBEsol": 6}}, "with pure p spin": {"all_electron_a_in_HSE06_MHz": -58.8, "VASP's_error_percent": {"HSE06": 5, "r²SCAN": 69, "PBEsol": 19}}, "VASP's_error_in_b_in_HSE06_percent": 2}}, "¹H": {"I": "1/2", "γ/2π_MHz/T": 42.577, "natural_abundance_percent": 99.9885, "tests_on_radicals": {"with s-like spin": {"all_electron_a_in_HSE06_MHz": 1440, "VASP's_error_percent": {"HSE06": 0, "r²SCAN": 1, "PBEsol": 0}}}}, "⁶⁹Ga": {"I": "3/2", "γ/2π_MHz/T": 10.248, "Q_barn": 0.171, "natural_abundance_percent": 60.108, "tests_on_radicals": {"with s-like spin": {"all_electron_a_in_HSE06_MHz": 1783, "VASP's_error_percent": {"HSE06": 1, "r²SCAN": -4, "PBEsol": 1}}, "with pure p spin": {"all_electron_a_in_HSE06_MHz": -310, "VASP's_error_percent": {"HSE06": 6, "r²SCAN": 39, "PBEsol": 2}}, "VASP's_error_in_b_in_HSE06_percent": 3}}, "³¹P": {"I": "1/2", "γ/2π_MHz/T": 17.251, "natural_abundance_percent": 100.0, "tests_on_radicals": {"with s-like spin": {"all_electron_a_in_HSE06_MHz": 1159, "VASP's_error_percent": {"HSE06": 2, "r²SCAN": -4, "PBEsol": 3}}, "with pure p spin": {"all_electron_a_in_HSE06_MHz": 131, "VASP's_error_percent": {"HSE06": 14, "r²SCAN": -21, "PBEsol": 31}}, "VASP's_error_in_b_in_HSE06_percent": -1}}}, "about_the_shells": "No symmetry was imposed on the runs. The approximate point group has those of the crystal's operations that keep the nearby atoms within 0.07 Å (0.2 Å in a flexible network, if its bonds match), and the main spins and their couplings within 15%, in HSE06 or on a mesh if one was run. Spins and tensors are averaged over it, since the supercell and its k-point often have less symmetry than the defect. Where they split like nuclei by more than that, the group found is too low. A shell is the nuclei of one element that lie about as far from the defect's middle and whose principal values match within about 5% of the largest, by symmetry or by chance. Its values are their mean, and its place, neighbours and axis are those of one of them. Only the defect's own atoms, those with the most spin and the most strongly coupled are given, and none that lies nearly as close to the defect's image in the next cell. The values are for one frozen structure, whose spin can be gathered on fewer atoms than ESR finds. A real centre that hops or tunnels between like distortions shows their average, and one on another of the host's sites may differ.", "approximate_point_group": "Cs", "shells": [{"nucleus": "¹⁷O", "count": 1, "role": "the defect's own", "place_Å": "-0.23 -0.23 0.38", "from_the_nearest_atom_with_the_most_spin_Å": 3.17, "neighbours": "1 H at 0.99 Å and 2 Ga at 2.03 to 2.04 Å", "spin_on_each_atom": {"HSE06": 0.071, "DD-PBE0": 0.069, "r²SCAN": 0.076, "PBEsol": 0.064, "PBEsol on the mesh": 0.064}, "spin_in_its_sphere_in_HSE06": {"s": 0.013, "p": 0.05}, "isotropic_a_MHz": {"HSE06": -120, "DD-PBE0": -122, "r²SCAN": -120, "PBEsol": -125, "PBEsol on the mesh": -124}, "core's_part_of_a_in_HSE06_MHz": 6.88, "axial_b_MHz": {"HSE06": -11.3, "DD-PBE0": -10.5, "r²SCAN": -11.7, "PBEsol": -9.14, "PBEsol on the mesh": -9.23}, "principal_values_in_HSE06_MHz": [-143, -109, -108], "axis_of_b_in_HSE06": "-0.46 -0.46 0.76", "quadrupole_coupling_eQVzz/h_MHz": {"HSE06": 5.85, "DD-PBE0": 5.74, "r²SCAN": 5.7, "PBEsol": 5.5, "PBEsol on the mesh": 5.46}, "η_in_HSE06": 0.49}, {"nucleus": "¹H", "count": 1, "role": "the defect's own", "place_Å": "0.23 0.23 -0.38", "from_the_nearest_atom_with_the_most_spin_Å": 2.19, "neighbours": "1 O at 0.99 Å", "spin_on_each_atom": {"HSE06": 0.247, "DD-PBE0": 0.235, "r²SCAN": 0.235, "PBEsol": 0.218, "PBEsol on the mesh": 0.218}, "spin_in_its_sphere_in_HSE06": {"s": -0.002, "p": 0.016}, "isotropic_a_MHz": {"HSE06": -15.8, "DD-PBE0": -7.35, "r²SCAN": -12.1, "PBEsol": -0.65, "PBEsol on the mesh": -0.75}, "axial_b_MHz": {"HSE06": 22.7, "DD-PBE0": 20.9, "r²SCAN": 24.0, "PBEsol": 18.3, "PBEsol on the mesh": 18.4}, "principal_values_in_HSE06_MHz": [-38.8, -38.2, 29.7], "axis_of_b_in_HSE06": "-0.48 -0.48 0.74"}, {"nucleus": "⁶⁹Ga", "count": 1, "role": "the one with the most spin in HSE06", "place_Å": "1.42 1.43 -1.77", "neighbours": "1 H at 2.19 Å and 3 P at 2.33 to 2.34 Å", "spin_on_each_atom": {"HSE06": 0.286, "DD-PBE0": 0.265, "r²SCAN": 0.275, "PBEsol": 0.238, "PBEsol on the mesh": 0.239}, "spin_in_its_sphere_in_HSE06": {"s": 0.054, "p": 0.247, "d": 0.006}, "isotropic_a_MHz": {"HSE06": 773, "DD-PBE0": 672, "r²SCAN": 718, "PBEsol": 546, "PBEsol on the mesh": 548}, "axial_b_MHz": {"HSE06": 101, "DD-PBE0": 94.7, "r²SCAN": 101, "PBEsol": 84.8, "PBEsol on the mesh": 85.2}, "principal_values_in_HSE06_MHz": [975, 672, 671], "axis_of_b_in_HSE06": "0.58 0.58 -0.58"}, {"nucleus": "⁶⁹Ga", "count": 1, "place_Å": "4.07 4.07 -1.63", "from_the_nearest_atom_with_the_most_spin_Å": 3.74, "neighbours": "4 P at 2.36 Å", "spin_on_each_atom": {"HSE06": 0.019, "DD-PBE0": 0.019, "r²SCAN": 0.019, "PBEsol": 0.019, "PBEsol on the mesh": 0.019}, "spin_in_its_sphere_in_HSE06": {"s": 0.005, "p": 0.009, "d": 0.004}, "isotropic_a_MHz": {"HSE06": 78.9, "DD-PBE0": 78.1, "r²SCAN": 78.7, "PBEsol": 75.0, "PBEsol on the mesh": 69.3}, "axial_b_MHz": {"HSE06": 4.92, "DD-PBE0": 4.79, "r²SCAN": 5.19, "PBEsol": 4.52, "PBEsol on the mesh": 4.53}, "principal_values_in_HSE06_MHz": [88.7, 74.7, 73.2], "axis_of_b_in_HSE06": "-0.45 -0.45 0.77"}, {"nucleus": "⁶⁹Ga", "count": 2, "place_Å": "1.34 4.09 -4.38", "from_the_nearest_atom_with_the_most_spin_Å": 3.73, "neighbours": "4 P at 2.35 to 2.36 Å", "spin_on_each_atom": {"HSE06": 0.019, "DD-PBE0": 0.019, "r²SCAN": 0.019, "PBEsol": 0.019, "PBEsol on the mesh": 0.019}, "spin_in_its_sphere_in_HSE06": {"s": 0.004, "p": 0.009, "d": 0.004}, "isotropic_a_MHz": {"HSE06": 73.4, "DD-PBE0": 70.9, "r²SCAN": 72.1, "PBEsol": 65.3, "PBEsol on the mesh": 67.6}, "axial_b_MHz": {"HSE06": 5.09, "DD-PBE0": 4.92, "r²SCAN": 5.32, "PBEsol": 4.59, "PBEsol on the mesh": 4.6}, "principal_values_in_HSE06_MHz": [83.6, 69.1, 67.6], "axis_of_b_in_HSE06": "0.75 0.46 -0.47"}, {"nucleus": "³¹P", "count": 2, "place_Å": "-0.04 2.73 -3.03", "from_the_nearest_atom_with_the_most_spin_Å": 2.33, "neighbours": "4 Ga at 2.33 to 2.36 Å", "spin_on_each_atom": {"HSE06": 0.05, "DD-PBE0": 0.05, "r²SCAN": 0.051, "PBEsol": 0.049, "PBEsol on the mesh": 0.049}, "spin_in_its_sphere_in_HSE06": {"s": 0.003, "p": 0.019, "d": 0.004}, "isotropic_a_MHz": {"HSE06": 46.6, "DD-PBE0": 39.0, "r²SCAN": 56.6, "PBEsol": 30.9, "PBEsol on the mesh": 31.1}, "axial_b_MHz": {"HSE06": 15.2, "DD-PBE0": 15.5, "r²SCAN": 15.7, "PBEsol": 14.9, "PBEsol on the mesh": 14.8}, "principal_values_in_HSE06_MHz": [77.0, 33.1, 29.7], "axis_of_b_in_HSE06": "-0.30 0.68 -0.67"}, {"nucleus": "³¹P", "count": 1, "place_Å": "2.70 2.71 -0.27", "from_the_nearest_atom_with_the_most_spin_Å": 2.34, "neighbours": "4 Ga at 2.34 to 2.36 Å", "spin_on_each_atom": {"HSE06": 0.043, "DD-PBE0": 0.043, "r²SCAN": 0.043, "PBEsol": 0.042, "PBEsol on the mesh": 0.043}, "spin_in_its_sphere_in_HSE06": {"s": 0.002, "p": 0.016, "d": 0.003}, "isotropic_a_MHz": {"HSE06": 44.5, "DD-PBE0": 37.8, "r²SCAN": 53.7, "PBEsol": 30.5, "PBEsol on the mesh": 28.1}, "axial_b_MHz": {"HSE06": 12.6, "DD-PBE0": 12.8, "r²SCAN": 12.9, "PBEsol": 12.1, "PBEsol on the mesh": 12.9}, "principal_values_in_HSE06_MHz": [69.6, 33.4, 30.3], "axis_of_b_in_HSE06": "0.68 0.68 0.28"}, {"nucleus": "³¹P", "count": 2, "place_Å": "-0.04 5.43 -5.72", "from_the_nearest_atom_with_the_most_spin_Å": 5.82, "neighbours": "4 Ga at 2.35 to 2.36 Å", "spin_on_each_atom": {"HSE06": 0.016, "DD-PBE0": 0.017, "r²SCAN": 0.018, "PBEsol": 0.018, "PBEsol on the mesh": 0.018}, "spin_in_its_sphere_in_HSE06": {"s": 0.002, "p": 0.009}, "isotropic_a_MHz": {"HSE06": 36.2, "DD-PBE0": 35.8, "r²SCAN": 40.5, "PBEsol": 36.5, "PBEsol on the mesh": 37.8}, "axial_b_MHz": {"HSE06": 5.48, "DD-PBE0": 5.78, "r²SCAN": 5.94, "PBEsol": 5.99, "PBEsol on the mesh": 5.93}, "principal_values_in_HSE06_MHz": [47.2, 31.1, 30.4], "axis_of_b_in_HSE06": "-0.46 0.64 -0.62"}], "agreement_between_methods": {"about": "Each is against HSE06. The overlap is 1 − Σ|s − s′|/Σ(|s| + |s′|) over all atoms, and is 1 where their spins are the same. The counts and the mean are over the shells above that have a principal value of 5 MHz or more in HSE06, and the mean is of the changes' sizes, in the principal value whose axis lies nearest to that of HSE06's largest.", "DD-PBE0": {"overlap_of_the_atoms'_spins": 0.96, "shells_with_the_same_sign_of_a": "8 of 8", "same_strongest_shell": true, "mean_change_in_the_largest_principal_value_percent": 8}, "r²SCAN": {"overlap_of_the_atoms'_spins": 0.97, "shells_with_the_same_sign_of_a": "8 of 8", "same_strongest_shell": true, "mean_change_in_the_largest_principal_value_percent": 7}, "PBEsol": {"overlap_of_the_atoms'_spins": 0.91, "shells_with_the_same_sign_of_a": "8 of 8", "same_strongest_shell": true, "mean_change_in_the_largest_principal_value_percent": 17}}, "host_crystal": {"space_group": "F-43m", "primitive_cell_Å": ["2.7260 -2.7260 0.0000", "-2.7260 0.0000 -2.7260", "2.7260 2.7260 0.0000"], "supercell_matrix": [[-3, -6, -3], [-3, 0, 3], [-3, 0, -3]], "nearest_image_Å": 16.4}, "run_times": ["a rough start in PBEsol or PBEsol+U, an HSE06 relaxation, and the couplings in HSE06 and then in the three other methods, and in PBEsol on a mesh, in VASP (217 atoms): 7,219 s on 32 vCPUs (AMD EPYC)."]}